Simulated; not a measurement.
{"formula": "Eu", "space_group": "Im-3m", "property": "relaxed structure and ground state", "method": {"name": "AM05", "program": "VASP 6.6.1", "in_general": "The crystal is relaxed with density functional theory in VASP, a plane-wave PAW code, using AM05, a GGA functional, with spin. DFT starts from a learned potential's guess (PET-MAD or PET-OMat) where that lies near the starting structure, and from the starting structure too where the guess goes far. A few collinear magnetic orders are tried wherever a moment survives, and the relaxation keeps the starting symmetry unless such an order lowers it. All this is at 0 K, for perfectly ordered crystals, without zero-point energy, spin–orbit coupling, a Hubbard U or long-range dispersion forces. VASP gives the energies, forces and stresses, and our own optimiser moves the atoms and the cell, with the stress corrected for the finite cutoff."}, "notes": ["Eu's 4f electrons are in the valence. Functionals often place such levels poorly, and we haven't tested AM05 on them."], "caution": "Some of these results are doubtful; see the notes after them.", "structure": {"cell": {"a": 4.267}, "sites": [["Eu", "2a", 0, 0, 0]], "relaxed_in": "AM05", "starting_structure": "a measured one from the Crystallography Open Database", "before_relaxation": {"space_group": "Im-3m", "cell": {"a": 4.551}, "sites": [["Eu", "2a", 0, 0, 0]]}}, "values": {"volume_Å3_per_atom": 38.85, "density_g_per_cm3": 6.5, "formation_energy_eV_per_atom": 0.016, "band_gap_eV": 0.0, "magnetic_order": "antiferromagnetic", "net_spin_moment_μB_per_formula_unit": 0.0, "largest_atomic_spin_moment_μB": 7.02}, "measured": ["Measured at 5 K: a = 4.551 Å (Wyckoff, Crystal Structures, volume 1, 1963; COD 9008534). The relaxed volume is 17.6% smaller."], "notes_on_the_results": {"notes": ["Relaxed Eu: space group Im-3m, 1 atom in the primitive cell, 38.85 Å³ per atom, 6.50 g/cm³", "Neighbours: Eu has 14 Eu (8 at 3.70 and 6 at 4.27 Å).", "Formation energy: 0.016 eV per atom, from hcp Eu (space group P6_3/mmc, ferromagnetic in AM05; AM05 puts this form 16 meV per atom lower than bcc Eu).", "Magnetism: antiferromagnetic, with no net moment. Spins are opposed in 1/4 of the Eu–Eu pairs at 3.70 Å and in 1/3 at 4.27 Å. The spins form (110) layers 3.0 Å apart, two up and two down. The moments within atomic spheres, whose radii are about 0.4 of each atom's shortest bond and so grow with it, are Eu ±7.02 μB.", "This is the lowest state found from six collinear starts. On the structure relaxed from parallel spins, rougher runs with fewer k-points give the states these energies in meV per Eu, by the share of Eu–Eu pairs that are opposed: this order (1/4 at 3.70 Å and 1/3 at 4.27 Å), −10.8; parallel, 0; half at 3.70 Å and 2/3 at 4.27 Å, +21; half at 3.70 Å and all at 4.27 Å, +33; all at 3.70 Å and none at 4.27 Å, +56. With each relaxed and with the full k-points, this state lies 11.8 meV per Eu below parallel spins. The list leaves out further states, from +34 up.", "By our own fit to the orders' energies, the couplings compete. So a non-collinear order, which this search leaves out, may be lower.", "This order strains the crystal by up to 1.1% and shifts atoms by up to 0.02 Å, which is averaged out in the structure above.", "Band gap (AM05): none, so it is a metal. The density of states at the Fermi level, averaged over about 0.1 eV, is 1.22 per eV per atom."], "on_the_method": {"caveats": ["By our own fit to the orders' energies, the couplings compete. So a non-collinear order, which this search leaves out, may be lower."]}}, "run_times": {"this_calculation": ["The learned potential PET-OMat, first guess at the structure, which DFT may not use (1 atom): 11 s on 4 vCPUs (AMD EPYC).", "VASP, AM05 single point, 10 runs (spin-polarised, light settings): from 14 s (1 atom, 1,372 k-points) to 2.1 min (4 atoms, 432 k-points) on 16 vCPUs, summing to 8.0 min.", "The learned potential PET-OMat, finite-difference Hessian to precondition DFT's relaxation, 6 runs: from 7 s (1 atom) to 10 s (4 atoms) on 4 vCPUs (AMD EPYC), summing to 56 s.", "VASP, AM05 relaxation, 7 runs (spin-polarised): from 60 s (1 atom, 15×15×15 k-mesh, 3 steps) to 21 min (4 atoms, 1,024 k-points, 4 steps) on 16 vCPUs (AMD EPYC), summing to 36 min.", "VASP, AM05 single point with band energies (4 atoms, 1,024 k-points, bands at 146 k-points, spin-polarised): 5.4 min on 16 vCPUs (AMD EPYC).", "Together these used 13 vCPU-hours."]}}